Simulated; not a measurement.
{"formula": "SrTiTeO6", "space_group": "P-31c", "property": "band gap", "method": {"name": "HSE06, without phonons or spin–orbit coupling, but for the values that name the coupling", "program": "dft"}, "notes": ["The change that spin–orbit coupling makes to the gap is from HSE06 made self-consistent with it."], "values": {"band_gap_eV": 4.38, "gap_type": "indirect", "valence_top_at": "M", "conduction_bottom_at": "Γ", "least_direct_gap_eV": 4.51, "least_direct_gap_at": "Γ", "band_gap_with_spin_orbit_eV": 4.39, "least_direct_gap_with_spin_orbit_eV": 4.5}, "structure": {"cell": {"a": 5.198, "c": 10.709}, "sites": [["Sr", "2b", 0, 0, 0], ["Ti", "2c", "1/3", "2/3", 0.25], ["Te", "2d", "2/3", "1/3", 0.25], ["O", "12i", 0.006, 0.3852, 0.649]], "relaxed_in": "r²SCAN", "starting_structure": "a calculated one from the Alexandria database"}, "ground_state": {"method": "r²SCAN", "program": "dft", "energy_above_hull_meV_per_atom": 0, "band_gap_eV": 3.15, "band_gap_with_spin_orbit_eV": 3.16, "magnetic_order": "none"}, "notes_on_the_results": {"on_the_method": {"known_error": "In our tests on 35 oxides of early transition metals to which it gave over 4 eV, HSE06's gap was always wider than the measured one, mostly an edge of absorption, by 1.0 eV on average."}}, "run_times": {"this_property": ["HSE06 single point (18 atoms, 32 k-points): 18 s on 16 vCPUs (AMD EPYC).", "HSE06+SOC single point (18 atoms, 32 k-points): 2.1 min on 16 vCPUs (AMD EPYC).", "Together these used 39 vCPU-minutes."]}}